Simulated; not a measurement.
{"material": "amorphous B₀.₈La₀.₂O₁.₅ on 4H-SiC", "family": "amorphous insulators on GaN and silicon carbide", "design": {"channel": "4H-SiC", "host": "B", "guest": "La", "share": 0.2, "nitrogen": 0}, "what": "one periodic stack of amorphous B₀.₈La₀.₂O₁.₅ and 4H-SiC(0001), with two interfaces", "formula": "La9B37C120H24O81Si120", "method": "Quenched from the melt with the learned potential PET-MAD, and partly relaxed in r²SCAN with the channel's inner planes held. The barriers use this stack's line-up, HSE06 edges for the channel, and dielectric-dependent PBE0 edges for the vibrating glass. The channel is two mirrored halves, whose backs are capped with hydrogen and face each other across a gap.", "check_against_measurements": {"summary": "Barriers for holes were compared with 18 photoemission values from three groups, mostly of simple oxides on GaN. A change of insulator within one group's values was 0.63 eV off, against 1.03 eV for predicting no change, but among the metal oxides alone it was hardly better than predicting no change. Barriers for electrons failed the same check (1.6 eV off, no better than no change), and oxynitrides, the interface's own dipole and the other properties are unchecked.", "properties": {"barrier for holes": {"bar": "missed, with an error in a change of 0.63 eV, where 0.5 was allowed and predicting no change gives 1.03", "least_change_taken_as_resolved": "0.65 eV"}}, "failed": {"barrier for electrons": "an error in a change of 1.63 eV, against a bar of 0.50 and 1.60 for predicting no change"}}, "known_limit": "Against 12 measured cases on GaN and SiC, ten of this method's conduction edges were within about 0.8 eV, as often high as low. MgO's was about 3 eV too low, and that of an oxide of Al and Ti 1.5 eV too high. So a change in the barrier for electrons between insulators was no better than predicting none.", "caveats": ["By our own rule, a cell is partly crystallised if its cations' strongest Bragg peak is over half a perfect crystal's. Glassy ones have 0.15 to 0.4 of it, and some lie between.", "The hybrid's gaps of these glasses can miss those of real films by about 2 eV either way. Silica's is 9.9 eV against a measured 8.9 (Afanas'ev and Stesmans, 2000), and MgO's barriers on GaN are 2.3 eV for holes and 0.1 for electrons, against a measured 1.2 and 2.8 (Supardan and colleagues, 2019)."], "quench_ps": 13.8, "partly_crystallised": false, "strongest_bragg_peak_of_the_cations": 0.186, "barriers_ev": {"electrons": 2.578, "holes": 2.37}, "r2scan_gap_at_one_k_point_ev": 3.019, "largest_force_left_ev_angstrom": 0.281, "structure_from_learned_potential": {"lattice_angstrom": [[9.228, 5.328, 0.0], [-9.228, 5.328, 0.0], [0.0, 0.0, 45.94]], "sites_fractional": [["Si", 0.9984, 0.4965, 0.5966], ["Si", 0.1688, 0.8346, 0.5955], ["Si", 0.0034, 0.0036, 0.5956], ["Si", 0.159, 0.3347, 0.5968], ["Si", 0.3311, 0.6633, 0.5958], ["Si", 0.3245, 0.1665, 0.5969], ["Si", 0.5028, 0.5045, 0.5988], ["Si", 0.6683, 0.8425, 0.5968], ["Si", 0.4907, 0.9995, 0.595], ["Si", 0.6643, 0.3343, 0.5965], ["Si", 0.837, 0.6714, 0.599], ["Si", 0.83, 0.1655, 0.5942], ["C", 0.1651, 0.6654, 0.5828], ["C", 0.3293, 0.0032, 0.5817], ["C", 0.1644, 0.1716, 0.5822], ["C", 0.3329, 0.4982, 0.5837], ["C", 0.4974, 0.8339, 0.583], ["C", 0.4963, 0.3341, 0.5843], ["C", 0.6683, 0.6722, 0.5848], ["C", 0.8352, 0.0012, 0.5821], ["C", 0.6614, 0.1653, 0.5827], ["C", 0.8327, 0.5018, 0.584], ["C", 0.0021, 0.8351, 0.5832], ["C", 0.995, 0.332, 0.5815], ["Si", 0.1662, 0.6662, 0.5417], ["Si", 0.3325, 0.0008, 0.5411], ["Si", 0.1664, 0.1678, 0.5415], ["Si", 0.3336, 0.4992, 0.5421], ["Si", 0.4995, 0.833, 0.5417], ["Si", 0.499, 0.3336, 0.5424], ["Si", 0.667, 0.6677, 0.5427], ["Si", 0.834, 0.9998, 0.5413], ["Si", 0.6654, 0.1666, 0.5415], ["Si", 0.8333, 0.5006, 0.5423], ["Si", 0.0002, 0.8333, 0.5419], ["Si", 0.9992, 0.333, 0.5411], ["C", 0.1667, 0.5, 0.5281], ["C", 0.3333, 0.8333, 0.5281], ["C", 0.1667, 1.0, 0.5281], ["C", 0.3333, 0.3333, 0.5281], ["C", 0.5, 0.6667, 0.5281], ["C", 0.5, 0.1667, 0.5281], ["C", 0.6667, 0.5, 0.5281], ["C", 0.8333, 0.8333, 0.5281], ["C", 0.6667, 1.0, 0.5281], ["C", 0.8333, 0.3333, 0.5281], ["C", 0.0, 0.6667, 0.5281], ["C", 0.0, 0.1667, 0.5281], ["Si", 0.1667, 0.5, 0.4869], ["Si", 0.3333, 0.8333, 0.4869], ["Si", 0.1667, 1.0, 0.4869], ["Si", 0.3333, 0.3333, 0.4869], ["Si", 0.5, 0.6667, 0.4869], ["Si", 0.5, 0.1667, 0.4869], ["Si", 0.6667, 0.5, 0.4869], ["Si", 0.8333, 0.8333, 0.4869], ["Si", 0.6667, 1.0, 0.4869], ["Si", 0.8333, 0.3333, 0.4869], ["Si", 0.0, 0.6667, 0.4869], ["Si", 0.0, 0.1667, 0.4869], ["C", 0.1667, 0.6667, 0.4732], ["C", 0.3333, 0.0, 0.4732], ["C", 0.1667, 0.1667, 0.4732], ["C", 0.3333, 0.5, 0.4732], ["C", 0.5, 0.8333, 0.4732], ["C", 0.5, 0.3333, 0.4732], ["C", 0.6667, 0.6667, 0.4732], ["C", 0.8333, 0.0, 0.4732], ["C", 0.6667, 0.1667, 0.4732], ["C", 0.8333, 0.5, 0.4732], ["C", 0.0, 0.8333, 0.4732], ["C", 0.0, 0.3333, 0.4732], ["Si", 0.1667, 0.6667, 0.4321], ["Si", 0.3333, 0.0, 0.4321], ["Si", 0.1667, 0.1667, 0.4321], ["Si", 0.3333, 0.5, 0.4321], ["Si", 0.5, 0.8333, 0.4321], ["Si", 0.5, 0.3333, 0.4321], ["Si", 0.6667, 0.6667, 0.4321], ["Si", 0.8333, 0.0, 0.4321], ["Si", 0.6667, 0.1667, 0.4321], ["Si", 0.8333, 0.5, 0.4321], ["Si", 0.0, 0.8333, 0.4321], ["Si", 0.0, 0.3333, 0.4321], ["C", 1.0, 0.5, 0.4185], ["C", 0.1667, 0.8333, 0.4185], ["C", 0.0, 0.0, 0.4185], ["C", 0.1667, 0.3333, 0.4185], ["C", 0.3333, 0.6667, 0.4185], ["C", 0.3333, 0.1667, 0.4185], ["C", 0.5, 0.5, 0.4185], ["C", 0.6667, 0.8333, 0.4185], ["C", 0.5, 1.0, 0.4185], ["C", 0.6667, 0.3333, 0.4185], ["C", 0.8333, 0.6667, 0.4185], ["C", 0.8333, 0.1667, 0.4185], ["Si", 1.0, 0.5, 0.3773], ["Si", 0.1667, 0.8333, 0.3773], ["Si", 0.0, 0.0, 0.3773], ["Si", 0.1667, 0.3333, 0.3773], ["Si", 0.3333, 0.6667, 0.3773], ["Si", 0.3333, 0.1667, 0.3773], ["Si", 0.5, 0.5, 0.3773], ["Si", 0.6667, 0.8333, 0.3773], ["Si", 0.5, 1.0, 0.3773], ["Si", 0.6667, 0.3333, 0.3773], ["Si", 0.8333, 0.6667, 0.3773], ["Si", 0.8333, 0.1667, 0.3773], ["C", 0.1667, 0.6667, 0.3636], ["C", 0.3333, 0.0, 0.3636], ["C", 0.1667, 0.1667, 0.3636], ["C", 0.3333, 0.5, 0.3636], ["C", 0.5, 0.8333, 0.3636], ["C", 0.5, 0.3333, 0.3636], ["C", 0.6667, 0.6667, 0.3636], ["C", 0.8333, 0.0, 0.3636], ["C", 0.6667, 0.1667, 0.3636], ["C", 0.8333, 0.5, 0.3636], ["C", 0.0, 0.8333, 0.3636], ["C", 0.0, 0.3333, 0.3636], ["H", 0.1667, 0.6667, 0.3403], ["H", 0.3333, 0.0, 0.3403], ["H", 0.1667, 0.1667, 0.3403], ["H", 0.3333, 0.5, 0.3403], ["H", 0.5, 0.8333, 0.3403], ["H", 0.5, 0.3333, 0.3403], ["H", 0.6667, 0.6667, 0.3403], ["H", 0.8333, 0.0, 0.3403], ["H", 0.6667, 0.1667, 0.3403], ["H", 0.8333, 0.5, 0.3403], ["H", 0.0, 0.8333, 0.3403], ["H", 0.0, 0.3333, 0.3403], ["Si", 0.0042, 0.5092, 0.0006], ["Si", 0.165, 0.8295, 0.9996], ["Si", 0.0071, 0.0101, 0.9989], ["Si", 0.1721, 0.3337, 0.0001], ["Si", 0.333, 0.6643, 0.9985], ["Si", 0.3303, 0.169, 0.0004], ["Si", 0.5076, 0.507, 0.9997], ["Si", 0.6611, 0.8446, 0.9982], ["Si", 0.499, 0.001, 0.0026], ["Si", 0.6682, 0.3327, 0.0019], ["Si", 0.8302, 0.6702, 0.0014], ["Si", 0.8336, 0.1765, 0.9996], ["C", 0.1702, 0.6691, 0.0145], ["C", 0.3305, 0.0011, 0.0129], ["C", 0.1683, 0.1696, 0.0155], ["C", 0.3377, 0.501, 0.013], ["C", 0.4959, 0.8332, 0.0144], ["C", 0.5015, 0.336, 0.0129], ["C", 0.6664, 0.6766, 0.0134], ["C", 0.8348, 0.0064, 0.0112], ["C", 0.6668, 0.1676, 0.0154], ["C", 0.8336, 0.5029, 0.0142], ["C", 0.0004, 0.837, 0.0125], ["C", 0.0043, 0.3394, 0.0124], ["Si", 0.1677, 0.6672, 0.055], ["Si", 0.3321, 0.9998, 0.0547], ["Si", 0.1669, 0.1671, 0.0555], ["Si", 0.3343, 0.5002, 0.0545], ["Si", 0.4991, 0.8325, 0.055], ["Si", 0.4998, 0.3339, 0.0547], ["Si", 0.6661, 0.6691, 0.0547], ["Si", 0.8335, 0.001, 0.0539], ["Si", 0.667, 0.1667, 0.0557], ["Si", 0.8336, 0.5005, 0.0552], ["Si", 0.0003, 0.8343, 0.0544], ["Si", 0.001, 0.3344, 0.0544], ["C", 0.1667, 0.5, 0.0684], ["C", 0.3333, 0.8333, 0.0684], ["C", 0.1667, 1.0, 0.0684], ["C", 0.3333, 0.3333, 0.0684], ["C", 0.5, 0.6667, 0.0684], ["C", 0.5, 0.1667, 0.0684], ["C", 0.6667, 0.5, 0.0684], ["C", 0.8333, 0.8333, 0.0684], ["C", 0.6667, 1.0, 0.0684], ["C", 0.8333, 0.3333, 0.0684], ["C", 0.0, 0.6667, 0.0684], ["C", 0.0, 0.1667, 0.0684], ["Si", 0.1667, 0.5, 0.1096], ["Si", 0.3333, 0.8333, 0.1096], ["Si", 0.1667, 1.0, 0.1096], ["Si", 0.3333, 0.3333, 0.1096], ["Si", 0.5, 0.6667, 0.1096], ["Si", 0.5, 0.1667, 0.1096], ["Si", 0.6667, 0.5, 0.1096], ["Si", 0.8333, 0.8333, 0.1096], ["Si", 0.6667, 1.0, 0.1096], ["Si", 0.8333, 0.3333, 0.1096], ["Si", 0.0, 0.6667, 0.1096], ["Si", 0.0, 0.1667, 0.1096], ["C", 0.1667, 0.6667, 0.1233], ["C", 0.3333, 0.0, 0.1233], ["C", 0.1667, 0.1667, 0.1233], ["C", 0.3333, 0.5, 0.1233], ["C", 0.5, 0.8333, 0.1233], ["C", 0.5, 0.3333, 0.1233], ["C", 0.6667, 0.6667, 0.1233], ["C", 0.8333, 0.0, 0.1233], ["C", 0.6667, 0.1667, 0.1233], ["C", 0.8333, 0.5, 0.1233], ["C", 0.0, 0.8333, 0.1233], ["C", 0.0, 0.3333, 0.1233], ["Si", 0.1667, 0.6667, 0.1644], ["Si", 0.3333, 0.0, 0.1644], ["Si", 0.1667, 0.1667, 0.1644], ["Si", 0.3333, 0.5, 0.1644], ["Si", 0.5, 0.8333, 0.1644], ["Si", 0.5, 0.3333, 0.1644], ["Si", 0.6667, 0.6667, 0.1644], ["Si", 0.8333, 0.0, 0.1644], ["Si", 0.6667, 0.1667, 0.1644], ["Si", 0.8333, 0.5, 0.1644], ["Si", 0.0, 0.8333, 0.1644], ["Si", 0.0, 0.3333, 0.1644], ["C", 1.0, 0.5, 0.178], ["C", 0.1667, 0.8333, 0.178], ["C", 0.0, 0.0, 0.178], ["C", 0.1667, 0.3333, 0.178], ["C", 0.3333, 0.6667, 0.178], ["C", 0.3333, 0.1667, 0.178], ["C", 0.5, 0.5, 0.178], ["C", 0.6667, 0.8333, 0.178], ["C", 0.5, 1.0, 0.178], ["C", 0.6667, 0.3333, 0.178], ["C", 0.8333, 0.6667, 0.178], ["C", 0.8333, 0.1667, 0.178], ["Si", 1.0, 0.5, 0.2192], ["Si", 0.1667, 0.8333, 0.2192], ["Si", 0.0, 0.0, 0.2192], ["Si", 0.1667, 0.3333, 0.2192], ["Si", 0.3333, 0.6667, 0.2192], ["Si", 0.3333, 0.1667, 0.2192], ["Si", 0.5, 0.5, 0.2192], ["Si", 0.6667, 0.8333, 0.2192], ["Si", 0.5, 1.0, 0.2192], ["Si", 0.6667, 0.3333, 0.2192], ["Si", 0.8333, 0.6667, 0.2192], ["Si", 0.8333, 0.1667, 0.2192], ["C", 0.1667, 0.6667, 0.233], ["C", 0.3333, 0.0, 0.233], ["C", 0.1667, 0.1667, 0.233], ["C", 0.3333, 0.5, 0.233], ["C", 0.5, 0.8333, 0.233], ["C", 0.5, 0.3333, 0.233], ["C", 0.6667, 0.6667, 0.233], ["C", 0.8333, 0.0, 0.233], ["C", 0.6667, 0.1667, 0.233], ["C", 0.8333, 0.5, 0.233], ["C", 0.0, 0.8333, 0.233], ["C", 0.0, 0.3333, 0.233], ["H", 0.1667, 0.6667, 0.2563], ["H", 0.3333, 0.0, 0.2563], ["H", 0.1667, 0.1667, 0.2563], ["H", 0.3333, 0.5, 0.2563], ["H", 0.5, 0.8333, 0.2563], ["H", 0.5, 0.3333, 0.2563], ["H", 0.6667, 0.6667, 0.2563], ["H", 0.8333, 0.0, 0.2563], ["H", 0.6667, 0.1667, 0.2563], ["H", 0.8333, 0.5, 0.2563], ["H", 0.0, 0.8333, 0.2563], ["H", 0.0, 0.3333, 0.2563], ["B", 0.6054, 0.4943, 0.8998], ["O", 0.5874, 0.1898, 0.8681], ["O", 0.3523, 0.7717, 0.7332], ["O", 0.2772, 0.673, 0.897], ["O", 0.1542, 0.0249, 0.8428], ["O", 0.5512, 0.7039, 0.8924], ["La", 0.5457, 0.8038, 0.7065], ["B", 0.6043, 0.5601, 0.6593], ["O", 0.0716, 0.6598, 0.9208], ["B", 0.8319, 0.9734, 0.7397], ["B", 0.6275, 0.1182, 0.6853], ["O", 0.9302, 0.1866, 0.8276], ["O", 0.2931, 0.0009, 0.8848], ["La", 0.4633, 0.1679, 0.9197], ["O", 0.1509, 0.7996, 0.9641], ["O", 0.1681, 0.7488, 0.7656], ["O", 0.8012, 0.831, 0.876], ["B", 0.0403, 0.6009, 0.8481], ["B", 0.237, 0.6933, 0.7488], ["O", 0.6368, 0.8687, 0.9629], ["B", 0.8464, 0.9732, 0.883], ["O", 0.3366, 0.8054, 0.6678], ["B", 0.5595, 0.9297, 0.9497], ["B", 0.4171, 0.3565, 0.8227], ["B", 0.9466, 0.7967, 0.7532], ["La", 0.3288, 0.5106, 0.9227], ["O", 0.5424, 0.5201, 0.9635], ["La", 0.3919, 0.3343, 0.7443], ["O", 0.9053, 0.0468, 0.7636], ["O", 0.3401, 0.8714, 0.8277], ["O", 0.1312, 0.3366, 0.6319], ["B", 0.7179, 0.0231, 0.6434], ["O", 0.8332, 0.7367, 0.774], ["O", 0.3099, 0.1687, 0.9646], ["O", 0.7286, 0.2594, 0.9217], ["B", 0.3256, 0.4924, 0.703], ["O", 0.9999, 0.3464, 0.6737], ["B", 0.7529, 0.4416, 0.7369], ["O", 0.4591, 0.9807, 0.6308], ["O", 0.4073, 0.1456, 0.7265], ["O", 0.8546, 0.42, 0.7302], ["O", 0.5658, 0.0564, 0.7116], ["O", 0.7564, 0.1831, 0.7939], ["O", 0.5062, 0.0027, 0.967], ["O", 0.6369, 0.4592, 0.6717], ["O", 0.6635, 0.0277, 0.6702], ["O", 0.757, 0.0282, 0.8806], ["B", 0.6818, 0.572, 0.9511], ["B", 0.2692, 0.7222, 0.8258], ["B", 0.6712, 0.7069, 0.8808], ["O", 0.3645, 0.6724, 0.8322], ["La", 0.0838, 0.12, 0.8002], ["O", 0.4903, 0.3191, 0.8424], ["B", 0.1588, 0.0675, 0.6473], ["O", 0.9886, 0.0562, 0.892], ["B", 0.0839, 0.1864, 0.9048], ["O", 0.3183, 0.5836, 0.6812], ["O", 0.1894, 0.1846, 0.9228], ["O", 0.3164, 0.5437, 0.789], ["O", 0.6612, 0.575, 0.8751], ["O", 0.1258, 0.6343, 0.8227], ["O", 0.4711, 0.3811, 0.9044], ["O", 0.0239, 0.013, 0.6313], ["O", 0.635, 0.7605, 0.7922], ["B", 0.0813, 0.6664, 0.9502], ["O", 0.704, 0.9696, 0.8206], ["O", 0.8522, 0.6849, 0.6336], ["B", 0.2062, 0.4651, 0.7696], ["O", 0.8215, 0.2041, 0.9644], ["O", 0.0085, 0.4765, 0.6316], ["O", 0.5335, 0.9391, 0.9217], ["O", 0.3298, 0.647, 0.9637], ["B", 0.5111, 0.1175, 0.732], ["O", 0.8426, 0.0221, 0.7124], ["B", 0.3306, 0.8806, 0.6434], ["O", 0.0431, 0.0472, 0.9644], ["B", 0.6377, 0.8899, 0.7961], ["O", 0.0753, 0.9071, 0.7673], ["O", 0.3001, 0.9886, 0.787], ["O", 0.5882, 0.1574, 0.7581], ["La", 0.5023, 0.8793, 0.8744], ["O", 0.4867, 0.1183, 0.8205], ["O", 0.7181, 0.8253, 0.7437], ["B", 0.3198, 0.6716, 0.6598], ["O", 0.645, 0.6847, 0.6738], ["O", 0.1975, 0.8394, 0.6314], ["O", 0.8077, 0.6549, 0.9661], ["O", 0.2257, 0.353, 0.7073], ["O", 0.6594, 0.3271, 0.6315], ["O", 0.1032, 0.7024, 0.8704], ["B", 0.6489, 0.3483, 0.6601], ["O", 0.6478, 0.4581, 0.7443], ["B", 0.7257, 0.7661, 0.7703], ["B", 0.8014, 0.1194, 0.8146], ["La", 0.9862, 0.2917, 0.7203], ["O", 0.5172, 0.5167, 0.6342], ["O", 0.2908, 0.1466, 0.6322], ["O", 0.0107, 0.5356, 0.9651], ["La", 0.9121, 0.8227, 0.6766], ["O", 0.9393, 0.7699, 0.7254], ["O", 0.3269, 0.6481, 0.6312], ["O", 0.3456, 0.2823, 0.7986], ["B", 0.1754, 0.1729, 0.9538], ["O", 0.918, 0.4773, 0.8508], ["O", 0.6521, 0.2515, 0.6795], ["O", 0.6721, 0.3184, 0.9661], ["O", 0.0888, 0.3147, 0.9001], ["O", 0.4118, 0.4804, 0.8313], ["O", 0.1423, 0.024, 0.6744], ["B", 0.3733, 0.9935, 0.8114], ["O", 0.701, 0.5475, 0.9233], ["O", 0.443, 0.5561, 0.721], ["O", 0.5858, 0.9474, 0.7759], ["O", 0.8107, 0.1491, 0.6299], ["O", 0.6774, 0.888, 0.632], ["O", 0.1453, 0.3204, 0.7665], ["B", 0.044, 0.3826, 0.6466], ["B", 0.6424, 0.0974, 0.776], ["B", 0.2152, 0.0074, 0.8646], ["O", 0.1872, 0.3136, 0.9648], ["B", 0.7488, 0.2638, 0.9503], ["O", 0.1674, 0.5389, 0.7504], ["B", 0.1541, 0.6805, 0.8965], ["B", 0.3626, 0.5576, 0.8171], ["La", 0.8615, 0.2829, 0.8781], ["B", 0.185, 0.8788, 0.7725], ["B", 0.5243, 0.2112, 0.8445]]}, "structure_after_r2scan": {"lattice_angstrom": [[9.228, 5.328, 0.0], [-9.228, 5.328, 0.0], [0.0, 0.0, 45.94]], "sites_fractional": [["Si", 0.9993, 0.495, 0.5966], ["Si", 0.1691, 0.8333, 0.5961], ["Si", 0.0037, 0.002, 0.5953], ["Si", 0.1608, 0.3334, 0.5959], ["Si", 0.3321, 0.6618, 0.5956], ["Si", 0.3245, 0.1657, 0.5972], ["Si", 0.504, 0.5035, 0.5984], ["Si", 0.6687, 0.8416, 0.5966], ["Si", 0.4912, 0.9976, 0.5953], ["Si", 0.6646, 0.3318, 0.5969], ["Si", 0.8371, 0.6686, 0.5984], ["Si", 0.8314, 0.1646, 0.5942], ["C", 0.1658, 0.6647, 0.5831], ["C", 0.3299, 0.0023, 0.5822], ["C", 0.165, 0.1699, 0.582], ["C", 0.3342, 0.4974, 0.5833], ["C", 0.4977, 0.8326, 0.5829], ["C", 0.4973, 0.3326, 0.5846], ["C", 0.6689, 0.6715, 0.5845], ["C", 0.8358, 0.0002, 0.582], ["C", 0.662, 0.1639, 0.583], ["C", 0.8327, 0.4989, 0.584], ["C", 0.0025, 0.8335, 0.5832], ["C", 0.9959, 0.331, 0.5813], ["Si", 0.1661, 0.6661, 0.5418], ["Si", 0.3325, 0.0007, 0.5415], ["Si", 0.1665, 0.1675, 0.5414], ["Si", 0.3338, 0.4991, 0.542], ["Si", 0.4996, 0.8328, 0.5417], ["Si", 0.499, 0.333, 0.5425], ["Si", 0.6671, 0.6678, 0.5426], ["Si", 0.8341, 0.9997, 0.5413], ["Si", 0.6654, 0.1662, 0.5417], ["Si", 0.8333, 0.4998, 0.5424], ["Si", 0.0006, 0.833, 0.542], ["Si", 0.9991, 0.3327, 0.5411], ["C", 0.1667, 0.5, 0.5281], ["C", 0.3333, 0.8333, 0.5281], ["C", 0.1667, 1.0, 0.5281], ["C", 0.3333, 0.3333, 0.5281], ["C", 0.5, 0.6667, 0.5281], ["C", 0.5, 0.1667, 0.5281], ["C", 0.6667, 0.5, 0.5281], ["C", 0.8333, 0.8333, 0.5281], ["C", 0.6667, 1.0, 0.5281], ["C", 0.8333, 0.3333, 0.5281], ["C", 0.0, 0.6667, 0.5281], ["C", 0.0, 0.1667, 0.5281], ["Si", 0.1667, 0.5, 0.4869], ["Si", 0.3333, 0.8333, 0.4869], ["Si", 0.1667, 1.0, 0.4869], ["Si", 0.3333, 0.3333, 0.4869], ["Si", 0.5, 0.6667, 0.4869], ["Si", 0.5, 0.1667, 0.4869], ["Si", 0.6667, 0.5, 0.4869], ["Si", 0.8333, 0.8333, 0.4869], ["Si", 0.6667, 1.0, 0.4869], ["Si", 0.8333, 0.3333, 0.4869], ["Si", 0.0, 0.6667, 0.4869], ["Si", 0.0, 0.1667, 0.4869], ["C", 0.1667, 0.6667, 0.4732], ["C", 0.3333, 0.0, 0.4732], ["C", 0.1667, 0.1667, 0.4732], ["C", 0.3333, 0.5, 0.4732], ["C", 0.5, 0.8333, 0.4732], ["C", 0.5, 0.3333, 0.4732], ["C", 0.6667, 0.6667, 0.4732], ["C", 0.8333, 0.0, 0.4732], ["C", 0.6667, 0.1667, 0.4732], ["C", 0.8333, 0.5, 0.4732], ["C", 0.0, 0.8333, 0.4732], ["C", 0.0, 0.3333, 0.4732], ["Si", 0.1667, 0.6667, 0.4321], ["Si", 0.3333, 0.0, 0.4321], ["Si", 0.1667, 0.1667, 0.4321], ["Si", 0.3333, 0.5, 0.4321], ["Si", 0.5, 0.8333, 0.4321], ["Si", 0.5, 0.3333, 0.4321], ["Si", 0.6667, 0.6667, 0.4321], ["Si", 0.8333, 0.0, 0.4321], ["Si", 0.6667, 0.1667, 0.4321], ["Si", 0.8333, 0.5, 0.4321], ["Si", 0.0, 0.8333, 0.4321], ["Si", 0.0, 0.3333, 0.4321], ["C", 1.0, 0.5, 0.4185], ["C", 0.1667, 0.8333, 0.4185], ["C", 0.0, 0.0, 0.4185], ["C", 0.1667, 0.3333, 0.4185], ["C", 0.3333, 0.6667, 0.4185], ["C", 0.3333, 0.1667, 0.4185], ["C", 0.5, 0.5, 0.4185], ["C", 0.6667, 0.8333, 0.4185], ["C", 0.5, 1.0, 0.4185], ["C", 0.6667, 0.3333, 0.4185], ["C", 0.8333, 0.6667, 0.4185], ["C", 0.8333, 0.1667, 0.4185], ["Si", 1.0, 0.5, 0.3773], ["Si", 0.1667, 0.8333, 0.3773], ["Si", 0.0, 0.0, 0.3773], ["Si", 0.1667, 0.3333, 0.3773], ["Si", 0.3333, 0.6667, 0.3773], ["Si", 0.3333, 0.1667, 0.3773], ["Si", 0.5, 0.5, 0.3773], ["Si", 0.6667, 0.8333, 0.3773], ["Si", 0.5, 1.0, 0.3773], ["Si", 0.6667, 0.3333, 0.3773], ["Si", 0.8333, 0.6667, 0.3773], ["Si", 0.8333, 0.1667, 0.3773], ["C", 0.1667, 0.6667, 0.3636], ["C", 0.3333, 0.0, 0.3636], ["C", 0.1667, 0.1667, 0.3636], ["C", 0.3333, 0.5, 0.3636], ["C", 0.5, 0.8333, 0.3636], ["C", 0.5, 0.3333, 0.3636], ["C", 0.6667, 0.6667, 0.3636], ["C", 0.8333, 0.0, 0.3636], ["C", 0.6667, 0.1667, 0.3636], ["C", 0.8333, 0.5, 0.3636], ["C", 0.0, 0.8333, 0.3636], ["C", 0.0, 0.3333, 0.3636], ["H", 0.1667, 0.6667, 0.3403], ["H", 0.3333, 0.0, 0.3403], ["H", 0.1667, 0.1667, 0.3403], ["H", 0.3333, 0.5, 0.3403], ["H", 0.5, 0.8333, 0.3403], ["H", 0.5, 0.3333, 0.3403], ["H", 0.6667, 0.6667, 0.3403], ["H", 0.8333, 0.0, 0.3403], ["H", 0.6667, 0.1667, 0.3403], ["H", 0.8333, 0.5, 0.3403], ["H", 0.0, 0.8333, 0.3403], ["H", 0.0, 0.3333, 0.3403], ["Si", 0.0044, 0.5086, 0.0001], ["Si", 0.1654, 0.829, 0.9998], ["Si", 0.0067, 0.0085, 0.999], ["Si", 0.1719, 0.3324, 0.0001], ["Si", 0.3327, 0.6622, 0.9983], ["Si", 0.3309, 0.1675, 0.001], ["Si", 0.5071, 0.5054, 0.9999], ["Si", 0.6614, 0.8421, 0.9985], ["Si", 0.4993, 0.9995, 0.0022], ["Si", 0.6671, 0.3317, 0.0024], ["Si", 0.8302, 0.6691, 0.0013], ["Si", 0.833, 0.1755, 0.9995], ["C", 0.1703, 0.668, 0.0144], ["C", 0.3315, 0.0, 0.013], ["C", 0.1679, 0.1683, 0.0156], ["C", 0.3373, 0.4997, 0.0131], ["C", 0.4958, 0.8318, 0.0142], ["C", 0.501, 0.3352, 0.0134], ["C", 0.6665, 0.6752, 0.0136], ["C", 0.8348, 0.0055, 0.0111], ["C", 0.6661, 0.1662, 0.0154], ["C", 0.8339, 0.5021, 0.014], ["C", 0.0004, 0.836, 0.0124], ["C", 0.0042, 0.3385, 0.0121], ["Si", 0.1678, 0.6669, 0.0549], ["Si", 0.3324, 0.9994, 0.0547], ["Si", 0.1668, 0.1669, 0.0555], ["Si", 0.3342, 0.5, 0.0544], ["Si", 0.4988, 0.8321, 0.0548], ["Si", 0.4996, 0.3337, 0.0549], ["Si", 0.666, 0.6688, 0.0547], ["Si", 0.8335, 0.0008, 0.0538], ["Si", 0.6668, 0.1662, 0.0556], ["Si", 0.8338, 0.5004, 0.055], ["Si", 0.0002, 0.834, 0.0543], ["Si", 0.001, 0.3343, 0.0542], ["C", 0.1667, 0.5, 0.0684], ["C", 0.3333, 0.8333, 0.0684], ["C", 0.1667, 1.0, 0.0684], ["C", 0.3333, 0.3333, 0.0684], ["C", 0.5, 0.6667, 0.0684], ["C", 0.5, 0.1667, 0.0684], ["C", 0.6667, 0.5, 0.0684], ["C", 0.8333, 0.8333, 0.0684], ["C", 0.6667, 1.0, 0.0684], ["C", 0.8333, 0.3333, 0.0684], ["C", 0.0, 0.6667, 0.0684], ["C", 0.0, 0.1667, 0.0684], ["Si", 0.1667, 0.5, 0.1096], ["Si", 0.3333, 0.8333, 0.1096], ["Si", 0.1667, 1.0, 0.1096], ["Si", 0.3333, 0.3333, 0.1096], ["Si", 0.5, 0.6667, 0.1096], ["Si", 0.5, 0.1667, 0.1096], ["Si", 0.6667, 0.5, 0.1096], ["Si", 0.8333, 0.8333, 0.1096], ["Si", 0.6667, 1.0, 0.1096], ["Si", 0.8333, 0.3333, 0.1096], ["Si", 0.0, 0.6667, 0.1096], ["Si", 0.0, 0.1667, 0.1096], ["C", 0.1667, 0.6667, 0.1233], ["C", 0.3333, 0.0, 0.1233], ["C", 0.1667, 0.1667, 0.1233], ["C", 0.3333, 0.5, 0.1233], ["C", 0.5, 0.8333, 0.1233], ["C", 0.5, 0.3333, 0.1233], ["C", 0.6667, 0.6667, 0.1233], ["C", 0.8333, 0.0, 0.1233], ["C", 0.6667, 0.1667, 0.1233], ["C", 0.8333, 0.5, 0.1233], ["C", 0.0, 0.8333, 0.1233], ["C", 0.0, 0.3333, 0.1233], ["Si", 0.1667, 0.6667, 0.1644], ["Si", 0.3333, 0.0, 0.1644], ["Si", 0.1667, 0.1667, 0.1644], ["Si", 0.3333, 0.5, 0.1644], ["Si", 0.5, 0.8333, 0.1644], ["Si", 0.5, 0.3333, 0.1644], ["Si", 0.6667, 0.6667, 0.1644], ["Si", 0.8333, 0.0, 0.1644], ["Si", 0.6667, 0.1667, 0.1644], ["Si", 0.8333, 0.5, 0.1644], ["Si", 0.0, 0.8333, 0.1644], ["Si", 0.0, 0.3333, 0.1644], ["C", 1.0, 0.5, 0.178], ["C", 0.1667, 0.8333, 0.178], ["C", 0.0, 0.0, 0.178], ["C", 0.1667, 0.3333, 0.178], ["C", 0.3333, 0.6667, 0.178], ["C", 0.3333, 0.1667, 0.178], ["C", 0.5, 0.5, 0.178], ["C", 0.6667, 0.8333, 0.178], ["C", 0.5, 1.0, 0.178], ["C", 0.6667, 0.3333, 0.178], ["C", 0.8333, 0.6667, 0.178], ["C", 0.8333, 0.1667, 0.178], ["Si", 1.0, 0.5, 0.2192], ["Si", 0.1667, 0.8333, 0.2192], ["Si", 0.0, 0.0, 0.2192], ["Si", 0.1667, 0.3333, 0.2192], ["Si", 0.3333, 0.6667, 0.2192], ["Si", 0.3333, 0.1667, 0.2192], ["Si", 0.5, 0.5, 0.2192], ["Si", 0.6667, 0.8333, 0.2192], ["Si", 0.5, 1.0, 0.2192], ["Si", 0.6667, 0.3333, 0.2192], ["Si", 0.8333, 0.6667, 0.2192], ["Si", 0.8333, 0.1667, 0.2192], ["C", 0.1667, 0.6667, 0.233], ["C", 0.3333, 0.0, 0.233], ["C", 0.1667, 0.1667, 0.233], ["C", 0.3333, 0.5, 0.233], ["C", 0.5, 0.8333, 0.233], ["C", 0.5, 0.3333, 0.233], ["C", 0.6667, 0.6667, 0.233], ["C", 0.8333, 0.0, 0.233], ["C", 0.6667, 0.1667, 0.233], ["C", 0.8333, 0.5, 0.233], ["C", 0.0, 0.8333, 0.233], ["C", 0.0, 0.3333, 0.233], ["H", 0.1667, 0.6667, 0.2563], ["H", 0.3333, 0.0, 0.2563], ["H", 0.1667, 0.1667, 0.2563], ["H", 0.3333, 0.5, 0.2563], ["H", 0.5, 0.8333, 0.2563], ["H", 0.5, 0.3333, 0.2563], ["H", 0.6667, 0.6667, 0.2563], ["H", 0.8333, 0.0, 0.2563], ["H", 0.6667, 0.1667, 0.2563], ["H", 0.8333, 0.5, 0.2563], ["H", 0.0, 0.8333, 0.2563], ["H", 0.0, 0.3333, 0.2563], ["B", 0.6087, 0.4747, 0.9003], ["O", 0.5772, 0.1386, 0.8694], ["O", 0.3643, 0.7543, 0.7324], ["O", 0.2798, 0.6451, 0.892], ["O", 0.1569, 0.9885, 0.8402], ["O", 0.5645, 0.6857, 0.8944], ["La", 0.5638, 0.7986, 0.7047], ["B", 0.6097, 0.5561, 0.6581], ["O", 0.1057, 0.6664, 0.9209], ["B", 0.8542, 0.9384, 0.7351], ["B", 0.6295, 0.1118, 0.6868], ["O", 0.9528, 0.1112, 0.8191], ["O", 0.2699, 0.9648, 0.8863], ["La", 0.4411, 0.1355, 0.9207], ["O", 0.1565, 0.8018, 0.9642], ["O", 0.176, 0.6875, 0.7673], ["O", 0.8111, 0.8122, 0.8763], ["B", 0.0279, 0.5259, 0.8463], ["B", 0.255, 0.656, 0.7474], ["O", 0.6368, 0.8629, 0.9631], ["B", 0.8616, 0.9567, 0.8823], ["O", 0.3388, 0.7982, 0.6679], ["B", 0.5569, 0.9191, 0.9497], ["B", 0.4361, 0.3199, 0.8203], ["B", 0.9376, 0.7463, 0.7517], ["La", 0.3328, 0.4965, 0.9236], ["O", 0.5407, 0.5175, 0.9635], ["La", 0.441, 0.3291, 0.7393], ["O", 0.9641, 0.0229, 0.7526], ["O", 0.3267, 0.8184, 0.833], ["O", 0.1356, 0.3341, 0.631], ["B", 0.7231, 0.0239, 0.6434], ["O", 0.8157, 0.6884, 0.7701], ["O", 0.31, 0.1641, 0.9652], ["O", 0.7086, 0.2442, 0.9227], ["B", 0.3625, 0.49, 0.6998], ["O", 0.0189, 0.3494, 0.6737], ["B", 0.787, 0.3695, 0.7373], ["O", 0.4601, 0.9764, 0.6312], ["O", 0.4005, 0.1042, 0.7309], ["O", 0.8799, 0.3336, 0.7319], ["O", 0.5786, 0.046, 0.7134], ["O", 0.7581, 0.112, 0.793], ["O", 0.506, 0.9974, 0.9663], ["O", 0.6282, 0.4475, 0.6716], ["O", 0.6747, 0.0313, 0.6708], ["O", 0.7766, 0.0173, 0.8795], ["B", 0.6806, 0.5674, 0.9514], ["B", 0.279, 0.6727, 0.8287], ["B", 0.6827, 0.6875, 0.8818], ["O", 0.3901, 0.6415, 0.83], ["La", 0.1218, 0.081, 0.7928], ["O", 0.4978, 0.2764, 0.8417], ["B", 0.1565, 0.0793, 0.6476], ["O", 0.003, 0.0356, 0.8921], ["B", 0.0864, 0.17, 0.9046], ["O", 0.3455, 0.5854, 0.6802], ["O", 0.1962, 0.1802, 0.9232], ["O", 0.3185, 0.5022, 0.7884], ["O", 0.668, 0.5539, 0.8753], ["O", 0.1401, 0.5712, 0.8262], ["O", 0.4764, 0.3586, 0.9044], ["O", 0.0236, 0.0106, 0.631], ["O", 0.6179, 0.7015, 0.7908], ["B", 0.0963, 0.669, 0.9501], ["O", 0.7115, 0.9064, 0.8216], ["O", 0.8512, 0.675, 0.633], ["B", 0.2332, 0.4288, 0.765], ["O", 0.8181, 0.2036, 0.9644], ["O", 0.0114, 0.4735, 0.6316], ["O", 0.5278, 0.9206, 0.9216], ["O", 0.3293, 0.6416, 0.9633], ["B", 0.5064, 0.0769, 0.7358], ["O", 0.8466, 0.9631, 0.7063], ["B", 0.332, 0.8754, 0.6438], ["O", 0.0435, 0.0454, 0.9644], ["B", 0.6167, 0.8247, 0.7999], ["O", 0.0652, 0.8321, 0.7684], ["O", 0.2845, 0.9229, 0.7904], ["O", 0.5703, 0.092, 0.7626], ["La", 0.5181, 0.8596, 0.8744], ["O", 0.4783, 0.0621, 0.8221], ["O", 0.7235, 0.8245, 0.7472], ["B", 0.3307, 0.6685, 0.6597], ["O", 0.6609, 0.6835, 0.6722], ["O", 0.1982, 0.8382, 0.6324], ["O", 0.8061, 0.6546, 0.9661], ["O", 0.2784, 0.346, 0.6998], ["O", 0.6598, 0.3182, 0.6321], ["O", 0.0518, 0.6019, 0.8725], ["B", 0.6396, 0.3354, 0.6605], ["O", 0.6898, 0.4013, 0.7422], ["B", 0.7186, 0.7328, 0.7692], ["B", 0.8148, 0.0507, 0.8119], ["La", 0.0338, 0.2389, 0.7134], ["O", 0.5201, 0.515, 0.6337], ["O", 0.2892, 0.1489, 0.6326], ["O", 0.0154, 0.5375, 0.9646], ["La", 0.9285, 0.8122, 0.6755], ["O", 0.9368, 0.7368, 0.7233], ["O", 0.33, 0.6453, 0.6309], ["O", 0.3833, 0.2555, 0.7945], ["B", 0.1772, 0.1689, 0.9543], ["O", 0.9044, 0.4038, 0.8422], ["O", 0.6303, 0.2349, 0.6806], ["O", 0.6664, 0.3157, 0.9667], ["O", 0.079, 0.2915, 0.9], ["O", 0.423, 0.4391, 0.8292], ["O", 0.1345, 0.0503, 0.6757], ["B", 0.3625, 0.9345, 0.8146], ["O", 0.6999, 0.5371, 0.9241], ["O", 0.4736, 0.554, 0.7193], ["O", 0.5456, 0.8813, 0.7849], ["O", 0.817, 0.1494, 0.63], ["O", 0.6763, 0.8881, 0.6319], ["O", 0.1922, 0.2892, 0.7592], ["B", 0.0526, 0.383, 0.6461], ["B", 0.6244, 0.0316, 0.7804], ["B", 0.2032, 0.9733, 0.8643], ["O", 0.1896, 0.3111, 0.9648], ["B", 0.7371, 0.2564, 0.9512], ["O", 0.201, 0.5043, 0.7452], ["B", 0.151, 0.6412, 0.8949], ["B", 0.3772, 0.5193, 0.8152], ["La", 0.8498, 0.2657, 0.882], ["B", 0.1778, 0.8102, 0.7745], ["B", 0.5203, 0.1617, 0.8449]]}, "definitions": "The barrier for holes is the channel's valence edge less the insulator's, and that for electrons is the insulator's conduction edge less the channel's. By our own rule, the glass's valence edge passes over one filled level for every 20 anions, which in oxides usually puts it 0.2 to 0.7 eV under the highest, and with nitrogen can put it further. Its conduction edge passes over up to as many empty levels that are spread over fewer than ten atoms.", "run_times": ["r²SCAN and HSE06 on the channel's crystal (8 atoms): 8 s on 16 vCPUs (Intel Xeon).", "melt, quench and vibrations of the glass with PET-MAD, 6 runs (125 atoms): 1,100 to 3,054 s each on 4 vCPUs (AMD EPYC, Intel Xeon).", "r²SCAN relaxation of the glass in the DFT code, 6 runs (125 atoms): 341 to 1,145 s each on 16 vCPUs (AMD EPYC, Intel Xeon).", "levels of the glass in the DFT code, once with HSE06 and twice with dielectric-dependent PBE0, 6 runs (125 atoms): 296 to 749 s each on 16 vCPUs (AMD EPYC, Intel Xeon).", "melt and quench of the insulator on the channel with PET-MAD, 10 runs (295 atoms): 1,241 to 2,439 s each on 16 vCPUs (AMD EPYC).", "r²SCAN relaxation of the stack in the DFT code, 10 runs (391 atoms): 272 to 603 s each on 16 vCPUs (AMD EPYC, Intel Xeon)."]}